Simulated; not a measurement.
{"formula": "Y3Cu2In9", "space_group": "Immm", "property": "relaxed structure and formation energy", "method": {"name": "r²SCAN", "program": "dft", "known_error": "On alloys and other crystals with few anions or none in our tests, it missed measured formation enthalpies by 0.05 eV per atom and volumes by 1.5% on average. Its competing phases and elements may have used any of our builds. Put on one zero, their energies agreed within 0.13 meV per atom in nine of ten, but about one magnetic run in fifty ended in another state."}, "notes": ["The hull is built from a list of measured and predicted phases of these elements, in the same method. Most of those were relaxed by a learned potential and then loosely by DFT, which in a few left the potential's cell as it was.", "In our tests the cohesive energies of 22 transition metals missed by 0.4 eV per atom on average, and a compound carries its elements' errors in proportion.", "The states at the Fermi level are averaged over about 0.1 eV.", "A label such as Y1 counts that element's sites, in the structure's order.", "The formation energy is relative to hcp Y (ferromagnetic in r²SCAN, unlike the real metal; the moments lower that metal by about 40 meV per Y atom), fcc Cu and tetragonal In.", "Our list of phases has no other structure of this formula, so none was compared."], "structure": {"cell": {"a": 4.463, "b": 11.254, "c": 12.866}, "sites": [["Y", "2a", 0, 0, 0], ["Y", "4i", 0, 0, 0.3171], ["Cu", "4h", 0, 0.1955, 0.5], ["In", "2d", 0.5, 0, 0.5], ["In", "8l", 0, 0.2862, 0.1314], ["In", "8l", 0, 0.3735, 0.3502]], "relaxed_in": "r²SCAN", "before_relaxation": {"source": "a guess, made by putting other elements into a known structure and scaling its cell", "space_group": "Immm", "cell": {"a": 4.548, "b": 10.745, "c": 13.007}, "sites": [["Y", "2a", 0, 0, 0], ["Y", "4i", 0, 0, 0.3131], ["Cu", "4h", 0, 0.2107, 0.5], ["In", "2d", 0.5, 0, 0.5], ["In", "8l", 0, 0.2795, 0.1268], ["In", "8l", 0, 0.3695, 0.3411]]}}, "values": {"formation_energy_eV_per_atom": -0.352, "energy_above_hull_meV_per_atom": 101, "cohesive_energy_eV_per_atom": 3.33, "band_gap_eV": 0.0, "states_at_fermi_level_per_eV_per_atom": 0.37, "unenhanced_sommerfeld_coefficient_mJ_per_K2_per_mol_of_atoms": 0.87, "density_g_per_cm3": 7.33, "volume_Å3_per_atom": 23.08, "magnetic_order": "none", "dimensions_of_bonding": 3, "is_polar": false, "nearest_neighbours_Å": {"Cu–In": 2.78, "In–In": 2.85, "Y–Cu": 3.22, "Y–In": 3.24}, "neighbours": {"Y1": "12 In (8 at 3.27 and 4 at 3.64 Å)", "Y2": "2 Cu at 3.22 Å and 12 In (10 at 3.24 to 3.41 and 2 at 4.01 Å)", "Cu": "8 In (2 at 2.78, 4 at 2.81 and 2 at 3.13 Å) and 2 Y at 3.22 Å", "In1": "4 In at 2.94 Å, 4 Cu at 3.13 Å and 4 Y at 3.24 Å [distorted cuboctahedron]", "In2": "2 Cu at 2.81 Å, 5 In (4 at 2.87 to 2.98 and 1 at 3.38 Å) and 4 Y (2 at 3.35, 1 at 3.64 and 1 at 4.01 Å) [2 more In at 3.87 Å]", "In3": "1 Cu at 2.78 Å, 4 In (1 at 2.85, 2 at 2.87 and 1 at 2.98 Å) and 4 Y (2 at 3.27 and 2 at 3.41 Å)"}, "lowest_mixture_of_other_formulas": [{"formula": "YIn3", "space_group": "Pm-3m", "share_of_atoms": 0.857, "formation_energy_eV_per_atom": -0.528, "structure_is_from": "the Materials Project"}, {"formula": "Cu", "share_of_atoms": 0.143}], "energy_above_that_mixture_meV_per_atom": 101}, "notes_on_the_results": {"notes": ["DFT reaches this structure both by itself and after a learned potential has taken the relaxation's first steps. No distortion of lower symmetry was looked for, except any that an order of spins or orbitals brings, so the crystal may be unstable against one.", "No lower state came from starting with parallel or opposed spins."]}, "run_times": {"relaxation_and_ground_state": ["The learned potential PET-MAD, first guess at the structure, which DFT may not use (14 atoms): 11 s on 4 vCPUs (AMD EPYC).", "r²SCAN single point, 8 runs (14 atoms): from 17 s (96 k-points, light settings) to 57 s (96 k-points, spin-polarised, light settings) on 4 vCPUs (Intel Xeon), summing to 4.6 min.", "r²SCAN single point, 5 runs: from 18 s (14 atoms, 288 k-points) to 63 s (28 atoms, 48 k-points, spin-polarised, light settings) on 16 vCPUs, summing to 2.7 min.", "r²SCAN relaxation, 3 runs (14 atoms): from 6 s (48 k-points, 5 steps) to 14 s (135 k-points, 5 steps) on 16 vCPUs, summing to 33 s.", "r²SCAN single point with band energies (14 atoms, 135 k-points, bands at 126 k-points): 13 s on 16 vCPUs (AMD EPYC).", "Together these used 75 vCPU-minutes."]}}